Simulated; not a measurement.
{"formula": "AgCd2IO6", "space_group": "R3", "property": "band gap", "method": {"name": "HSE06, without phonons or spin–orbit coupling, but for the values that name the coupling", "program": "dft", "known_error": "In our tests on 80 compounds of Cu or Ag, HSE06 missed the measured gap by 0.35 eV on average, and was usually too narrow."}, "notes": ["HSE06's band edges were sought on its k-mesh, at points where the ground state's bands lie at or near their edges, and where its own levels pointed to a narrower gap. So a place that symmetry doesn't fix is usually taken from those bands, and is only rough.", "The change that spin–orbit coupling makes to the gap is from HSE06 made self-consistent with it.", "Coordinates of k are in the reciprocal axes of the conventional cell."], "structure": {"cell": {"a": 5.652, "c": 14.612}, "sites": [["Ag", "3a", 0, 0, 0], ["Cd", "3a", 0, 0, 0.2178], ["Cd", "3a", 0, 0, 0.7369], ["I", "3a", 0, 0, 0.5227], ["O", "9b", 0.0628, 0.3745, 0.119], ["O", "9b", 0.0697, 0.671, 0.2698]], "relaxed_in": "r²SCAN", "starting_structure": "a calculated one from the Alexandria database"}, "values": {"band_gap_eV": 1.46, "gap_type": "indirect", "valence_top_at": "near k = (0, 0, 0.6)", "conduction_bottom_at": "Γ", "least_direct_gap_eV": 1.54, "least_direct_gap_at": "Γ", "band_gap_with_spin_orbit_eV": 1.41, "least_direct_gap_with_spin_orbit_eV": 1.48}, "ground_state": {"method": "r²SCAN", "program": "dft", "energy_above_hull_meV_per_atom": 5, "band_gap_eV": 0.35, "band_gap_with_spin_orbit_eV": 0.3, "magnetic_order": "none"}, "notes_on_the_results": {"notes": ["At their nearest, the two edges' k-points lie 0.26 Å⁻¹ apart.", "The coupling changes the ground state's gap by at most a third, and on average narrows its direct gaps by under a third of the least one, so the bands are taken not to be inverted by it."]}, "run_times": {"this_property": ["HSE06 single point with band energies (10 atoms, 5×5×5 k-mesh, bands at 4 k-points): 45 s on 16 vCPUs (Intel Xeon).", "HSE06+SOC single point with band energies (10 atoms, 5×5×5 k-mesh, bands at 1 k-point): 3.9 min on 16 vCPUs (Intel Xeon).", "Together these used 75 vCPU-minutes."]}}